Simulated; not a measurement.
{"formula": "TaVIr2Ge2", "space_group": "Pm", "property": "Mössbauer parameters", "of": {"nucleus": "193Ir"}, "method": {"name": "r²SCAN", "program": "dft", "known_error": "These runs use's own PAW data, which differ from the ground state's."}, "notes": ["Spin–orbit coupling is left out, which can move the gradients at and beside Ta and Ir. In our tests it moved some heavy elements' by next to nothing, and Bi's in Bi₂Se₃ by over half.", "Where the asymmetry is near 1, the signs and Vzz's axis say little.", "The remaining notes are on the crystal's structure and ground state.", "In an intermetallic compound, boride, carbide or silicide of a transition metal, the gap in r²SCAN can be too wide as well as too narrow."], "structure": {"cell": {"a": 8.334, "b": 4.172, "c": 12.498, "beta": 109.47}, "sites": [["Ta", "1a", 0, 0, 0], ["Ta", "1a", 0.2452, 0, 0.4964], ["Ta", "1a", 0.4964, 0, 0.999], ["Ta", "1b", 0.6228, 0.5, 0.7462], ["V", "1a", 0.7473, 0, 0.4948], ["V", "1b", 0.1193, 0.5, 0.7448], ["V", "1b", 0.3747, 0.5, 0.25], ["V", "1b", 0.8715, 0.5, 0.2489], ["Ir", "1a", 0.1813, 0, 0.8684], ["Ir", "1a", 0.4389, 0, 0.372], ["Ir", "1a", 0.6865, 0, 0.8736], ["Ir", "1a", 0.9288, 0, 0.3699], ["Ir", "1b", 0.0645, 0.5, 0.129], ["Ir", "1b", 0.3046, 0.5, 0.6234], ["Ir", "1b", 0.5606, 0.5, 0.1274], ["Ir", "1b", 0.8116, 0.5, 0.6178], ["Ge", "1a", 0.1246, 0, 0.2508], ["Ge", "1a", 0.3701, 0, 0.7476], ["Ge", "1a", 0.6217, 0, 0.2486], ["Ge", "1a", 0.8723, 0, 0.7425], ["Ge", "1b", 0.2465, 0.5, 0.9974], ["Ge", "1b", 0.499, 0.5, 0.4959], ["Ge", "1b", 0.7504, 0.5, 0.0027], ["Ge", "1b", 0.9927, 0.5, 0.4933]], "relaxed_in": "r²SCAN", "starting_structure": "a calculated one from the Open Quantum Materials Database"}, "values": {"sites": {"Ir1": {"isomer_shift_mm_per_s": 1.28, "quadrupole_splitting_mm_per_s": -1.79, "Vzz_1e21_V_per_m2": -10.6, "asymmetry": 0.78, "Vzz_axis": "along a"}, "Ir2": {"isomer_shift_mm_per_s": 1.31, "quadrupole_splitting_mm_per_s": -1.27, "Vzz_1e21_V_per_m2": -8.25, "asymmetry": 0.05, "Vzz_axis": "along its bonds to Ge and Ta"}, "Ir3": {"isomer_shift_mm_per_s": 1.48, "quadrupole_splitting_mm_per_s": -0.11, "Vzz_1e21_V_per_m2": -0.66, "asymmetry": 0.84, "Vzz_axis": "along its bonds to Ge and Ta"}, "Ir4": {"isomer_shift_mm_per_s": 1.37, "quadrupole_splitting_mm_per_s": -1.28, "Vzz_1e21_V_per_m2": -8.32, "asymmetry": 0.06, "Vzz_axis": "along its bonds to Ge and Ta"}, "Ir5": {"isomer_shift_mm_per_s": 1.33, "quadrupole_splitting_mm_per_s": -1.63, "Vzz_1e21_V_per_m2": -9.53, "asymmetry": 0.83, "Vzz_axis": "along b"}, "Ir6": {"isomer_shift_mm_per_s": 1.46, "quadrupole_splitting_mm_per_s": 1.63, "Vzz_1e21_V_per_m2": 10.5, "asymmetry": 0.13, "Vzz_axis": "along its bonds to Ge and V"}, "Ir7": {"isomer_shift_mm_per_s": 1.38, "quadrupole_splitting_mm_per_s": -1.63, "Vzz_1e21_V_per_m2": -9.64, "asymmetry": 0.79, "Vzz_axis": "along b"}, "Ir8": {"isomer_shift_mm_per_s": 1.26, "quadrupole_splitting_mm_per_s": -1.28, "Vzz_1e21_V_per_m2": -8.3, "asymmetry": 0.02, "Vzz_axis": "along its bonds to Ge and Ta"}}, "mean_isomer_shift_mm_per_s": 1.36}, "ground_state": {"method": "r²SCAN", "program": "dft", "energy_above_hull_meV_per_atom": 12, "magnetic_order": "none"}, "notes_on_the_results": {"notes": ["The parameters are for atoms at rest. Velocities are for the γ ray of 73 keV. The splitting has the sign of eQVzz, for the ground level's tabulated quadrupole moment Q of +751 mb (Stone, IAEA, INDC(NDS)-0833, 2021). A site's number counts its element's sites in the structure's order.", "By Löwdin's projections in the DFT code, Ir1's d orbitals hold 7.97 electrons, and dxy + dx²−y² − (dxz + dyz)/2 − dz² is −0.01, with z along the axis of Vzz; Ir6's d orbitals hold 7.95 electrons, and dxy + dx²−y² − (dxz + dyz)/2 − dz² is +0.01, with z along the axis of Vzz; Ir7's d orbitals hold 7.96 electrons, and dxy + dx²−y² − (dxz + dyz)/2 − dz² is 0.00, with z along the axis of Vzz. These counts move charge from anions to cations, so they compare only between sites with like neighbours, and to about 0.03 electron. A positive imbalance makes Vzz more positive, but uneven p orbitals, which aren't counted, often outweigh it.", "The isomer shift is against Ir metal, from the density at the nucleus by a straight line that is fitted to the measured shifts of 7 sites. So few sites make the known error itself unsure, and five of them are complex ions, which we calculated in salts of our own choice."]}, "run_times": {"this_property": ["r²SCAN single point with electric field gradients (24 atoms, 120 k-points): 62 s on 4 vCPUs (AMD EPYC).", "r²SCAN single point (24 atoms, 120 k-points): 60 s on 16 vCPUs (AMD EPYC).", "Together these used 20 vCPU-minutes."]}}